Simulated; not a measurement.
{"property": "capture of carriers at a defect's level", "host": "zinc-blende GaP", "formula": "GaP", "space_group": "F-43m", "defect": "Ag on a site of Ga", "symbol": "Ag_Ga", "level": "(0/-1)", "series": ["Capture at the levels of Ag_Ga in zinc-blende GaP", "Capture at the (0/-1) level of Ag_Ga in zinc-blende GaP, alone and with a neighbouring defect", "Capture at the (0/-1) level of defects on a site of Ga in zinc-blende GaP", "Capture at the (0/-1) level of Ag on a cation's site, in several hosts"], "method": "Every value is calculated by DFT, and not measured, in our plane-wave PAW DFT code. Each is under its method's name: the screened hybrid HSE06; DD-r²SCAN, which is r²SCAN with a share of 1/ε∞ = 0.107 of unscreened exact exchange; the middle-range hybrid HISS; or plain r²SCAN, whose gap is too narrow. The cell has 216 sites, on r²SCAN's lattice, with one mean-value k-point and smooth cutoffs centred on 330 eV (HSE06 and HISS) and 420 eV (DD-r²SCAN and r²SCAN). Each charge's start came from a search of many sites, shapes and spins in r²SCAN and HSE06. HSE06 relaxed those starts. To find two states that a downhill path joins, one charge's structure is then given the other charge and relaxed. Each method relaxed both states at those spins, and followed each along the line through the minima, with closed shells kept unpolarised. Lower electronic states were searched for at both minima's structures, and not at the other points. The points take a looser SCF tolerance than the default, which moved a test's energy by under 0.2 meV. Where the carrier leaves its orbital on the defect, the difference of the two curves is extended as a straight line. Levels have Kumagai and Oba's correction (Phys. Rev. B 89, 195205), and count from that method's own band edges. The ions beyond the cell are added, as a second vibration that a point charge displaces, to the relaxation energies, Huang–Rhys factors, light, barriers and cross-sections. Cross-sections follow Alkauskas, Yan and Van de Walle (Phys. Rev. B 90, 075202), on each method's anharmonic curves. All take HSE06's electron–phonon coupling with the bands within 26 meV of the edge, uncorrected for the cell's charge, and a point charge's Sommerfeld factor at HSE06's harmonic mean mass. That analysis is by our own code. There is no spin–orbit coupling, dispersion term, vibrational entropy or narrowing of the gap by vibrations.", "lab_check": {"result": "This kind missed most of the marks that were set before it was compared with measurements. Only its levels passed. The figures are HSE06's, mostly for Si, Ge and GaN, and no gate oxide or silicon nitride was checked.", "levels": "Passed in HSE06 and DD-r²SCAN, and missed in the other two. 55 of 57 were found, and missed by 0.13 eV on average (10% of the gap), and by up to 0.67. DD-r²SCAN's missed by 0.13, HISS's by 0.18 and r²SCAN's by 0.28. Differences within a host missed by 0.14 eV, which is 90% of their mean size, though those over 0.2 eV had the right sign in 93% of pairs. The only three in oxides (Ga₂O₃ and ZnO) were all about 0.4 eV too shallow (34 to 71% of their depth). HSE06's gaps of GaN and AlN are 8% too narrow, and the other hybrids' 5 to 16% too wide. Oxides' gaps may be further off.", "relaxation_energies": "Missed. 20 were too large by 0.17 eV on average (53% of the measured mean), as an offset and not a factor, and the other hybrids' were larger still. In GaN about 0.07 eV of that comes from how the measured ones are defined. Changes within a host were good to 28%, and those over 0.1 eV had the right sign in 96% of pairs. Ten phonon energies were 37% too low, largely as they leave out the ions beyond the cell.", "light": "Missed. All 16 energies were too low, by 0.45 eV on average (17%; DD-r²SCAN's missed by 12% and HISS's by 11%) and by up to 1.3 in ZnO, though changes over 0.2 eV within a host all had the right sign. Ten widths in GaN were within 11% on average, but their order was unreliable.", "cross_sections": "Missed badly. 30 of 44 got a value. The 16 that release under three times their relaxation energy were off by a median factor of 10, and by up to 10⁵. The other 14 were off by a median factor of about 6,000, and by up to 10¹⁰ or more, nearly all too low, as were all 7 at attractive centres.", "barriers": "Missed. The cross-sections' own had a value for only 11, which missed by 0.02 eV on average, or as much as their size. Of the 16 classical barriers on the curves, 8 were under 0.1 eV, and the rest were 0.12 to 2.3 eV. So a high barrier or a small cross-section here doesn't show that the real capture is slow."}, "known_error": "A random sample, of 69 levels of 25 defects, was repeated in HSE06 in a cell about twice as large, at one k-point. In gaps over 2 eV the levels moved by 0.3% of the gap on average, the relaxation energies by 1.5% of their mean and the barriers by 5% of theirs. In narrower gaps those were 1.3%, 7% and 27%, the last mostly in a few cases. Cross-sections typically moved under twofold, but at worst by over 10⁵ (in Ge). By the later, fuller set of those repeats, about one in nine distances between the minima, and one in seven Huang–Rhys factors, moved by 10% or more. Searching 26 crossings in all coordinates changed their barriers by about 20% of their mean, and lowered 5 by over 0.1 eV. In a small cell, VASP's HSE06 repeated 172 sums of the two relaxation energies to 0.3% of their mean in the wider gaps, and to 0.5% in the narrower. In one more it ended in another electronic state, and was 55% higher. A barrier that rests on an extended curve is rough. Searching 47 defects again, with three times the random moves, found a state that was over 0.1 eV lower at 5 of their 154 stable charges (3%), all in oxides.", "definitions": "Q is the mass-weighted distance along the straight line from the higher charge's minimum (x = 0) to the lower's (x = 1). A charge's relaxation energy is its energy at the other's structure above its own minimum. Its phonon energy is from the cell's curvature along Q about that minimum, and its Huang–Rhys factor counts the phonons in its relaxation. A barrier on the curves is the least classical energy at which the two states meet, with the carrier at its band's edge. Tunnelling or a crossing off the line can make a real activation energy far lower, and a repulsive centre's field adds to it. Marcus's is (released − λ)²/4λ, for the mean relaxation energy λ, where the two are within twofold. A capture is inverted if it releases more than the final charge's relaxation energy. Light's energies are vertical ones, between the level and that band's edge. They're given where they lie in the gap and both charges keep the carrier on the defect, and don't show that it glows. A width is at half height, for a Gaussian. It takes one vibration along the line for all those in the cell, and so is narrower than they would give wherever soft and stiff ones both take part. A cross-section is for direct capture by many phonons alone, into one final structure, and is the coefficient over √(3kT/m), with the density-of-states mass. It leaves out capture through excited or hydrogen-like states, other vibrations, Auger capture and light, so a real one can be far larger. The carrier is taken to be in its band, though many oxides trap holes by themselves. A host's atom between the sites, with an empty site beside it, has sometimes just swung aside by about 1 Å, with its bonds whole. A small v is a vacancy.", "notes_with_values_in_HSE06_unless_they_name_another_method": ["Some of these results are doubtful; see the notes after them."], "band_gap_eV": {"HSE06": 2.26, "DD-r²SCAN": 2.35, "HISS": 2.54, "r²SCAN": 1.85}, "level_above_valence_band_eV": {"HSE06": 0.46, "DD-r²SCAN": 0.52, "HISS": 0.57, "r²SCAN": 0.34}, "distance_between_the_minima_u½Å": {"HSE06": 1.82, "DD-r²SCAN": 1.71, "HISS": 1.92, "r²SCAN": 1.56}, "longest_move_of_an_atom_Å": {"HSE06": 0.07, "DD-r²SCAN": 0.07, "HISS": 0.07, "r²SCAN": 0.07}, "part_of_each_relaxation_energy_from_ions_beyond_the_cell_eV": 0.02, "states": [{"charge": 0, "net_spin_μB": 2, "structure_in_HSE06": "One Ag lies on a 4-fold site of Ga, with 4 P at 2.41 to 2.46 Å.", "relaxation_energy_eV": {"HSE06": 0.12, "DD-r²SCAN": 0.11, "HISS": 0.15, "r²SCAN": 0.09}, "phonon_energy_meV": {"HSE06": 16, "DD-r²SCAN": 16, "HISS": 17, "r²SCAN": 15}, "Huang_Rhys_factor": {"HSE06": 6.7, "DD-r²SCAN": 6.1, "HISS": 8.0, "r²SCAN": 4.8}}, {"charge": -1, "net_spin_μB": 1, "structure_in_HSE06": "One Ag lies on a 4-fold site of Ga, with 4 P at 2.43 to 2.46 Å.", "relaxation_energy_eV": {"HSE06": 0.13, "DD-r²SCAN": 0.12, "HISS": 0.16, "r²SCAN": 0.1}, "phonon_energy_meV": {"HSE06": 17, "DD-r²SCAN": 17, "HISS": 18, "r²SCAN": 16}, "Huang_Rhys_factor": {"HSE06": 6.9, "DD-r²SCAN": 6.3, "HISS": 8.2, "r²SCAN": 5.1}}], "electron_capture": {"reaction": "Ag_Ga(0) + e⁻ → Ag_Ga(-1)", "centre": "neutral", "energy_released_eV": {"HSE06": 1.8, "DD-r²SCAN": 1.83, "HISS": 1.97, "r²SCAN": 1.51}, "barrier_rests_on_an_extended_curve_in": "HSE06, DD-r²SCAN, HISS and r²SCAN", "barrier_on_the_curves_eV": {"HSE06": "over 2.5", "DD-r²SCAN": "over 2.5", "HISS": "over 2.5", "r²SCAN": "over 2.5"}, "Marcus's_barrier_eV": {"HSE06": "over 2.5", "DD-r²SCAN": "over 2.5", "HISS": "over 2.5", "r²SCAN": "over 2.5"}, "emitted_light_eV": {"HSE06": 1.67, "DD-r²SCAN": 1.71, "HISS": 1.81, "r²SCAN": 1.41}, "its_width_at_0_K_eV": {"HSE06": 0.13, "DD-r²SCAN": 0.13, "HISS": 0.14, "r²SCAN": 0.11}, "absorbed_light_that_frees_the_carrier_eV": {"HSE06": 1.92, "DD-r²SCAN": 1.95, "HISS": 2.12, "r²SCAN": 1.6}, "doubts_on_the_cross_section": "In HSE06 the capture releases over three times its relaxation energy, where one vibration gives far too little, and other routes usually take over.", "direct_multiphonon_cross_section_at_300_K_cm²": {"HSE06": "under 1e-24", "DD-r²SCAN": "under 1e-24", "HISS": "under 1e-24", "r²SCAN": "under 1e-24"}, "in_HSE06": {"coupling_eV_per_u½Å": 0.0021, "coupling_taken_at": "Ag_Ga(-1)", "Sommerfeld_factor_at_300_K": 1.0}}, "hole_capture": {"reaction": "Ag_Ga(-1) + h⁺ → Ag_Ga(0)", "centre": "attractive", "energy_released_eV": {"HSE06": 0.46, "DD-r²SCAN": 0.52, "HISS": 0.57, "r²SCAN": 0.34}, "barrier_rests_on_an_extended_curve_in": "HSE06, DD-r²SCAN, HISS and r²SCAN", "Marcus's_barrier_eV": {"HSE06": 0.22, "DD-r²SCAN": 0.34, "HISS": 0.27, "r²SCAN": 0.16}, "emitted_light_eV": {"HSE06": 0.34, "DD-r²SCAN": 0.41, "HISS": 0.42, "r²SCAN": 0.25}, "its_width_at_0_K_eV": {"HSE06": 0.12, "DD-r²SCAN": 0.12, "HISS": 0.13, "r²SCAN": 0.11}, "absorbed_light_that_frees_the_carrier_eV": {"HSE06": 0.59, "DD-r²SCAN": 0.64, "HISS": 0.73, "r²SCAN": 0.44}, "doubts_on_the_cross_section": "In HSE06 the capture releases over three times its relaxation energy, where one vibration gives far too little, and other routes usually take over. An attractive centre often captures much faster through its hydrogen-like states.", "direct_multiphonon_cross_section_at_300_K_cm²": {"HSE06": 4.4e-16, "DD-r²SCAN": 2.2e-17, "HISS": 8.1e-17, "r²SCAN": 2.5e-15}, "its_range_among_the_hybrids_in_decades": 1.3, "in_HSE06": {"coupling_eV_per_u½Å": 0.023, "coupling_taken_at": "Ag_Ga(0)", "Sommerfeld_factor_at_300_K": 6.8, "coefficient_at_300_K_cm³_per_s": 6.3e-09, "cross_section_cm²": {"150 K": 7.7e-17, "450 K": 1.5e-15}, "its_activation_energy_near_300_K_eV": 0.08}}, "agreement_between_methods": {"the_level_lies": {"in the gap's lower half": "HSE06, DD-r²SCAN, HISS and r²SCAN"}, "the_lower_barrier_on_the_curves_is": {"the hole's": "HSE06, DD-r²SCAN, HISS and r²SCAN"}, "the_electron's_capture_is": {"inverted": "HSE06, DD-r²SCAN, HISS and r²SCAN"}, "the_hole's_capture_is": {"inverted": "HSE06, DD-r²SCAN, HISS and r²SCAN"}, "range_of_λ_among_the_hybrids_as_percent_of_its_mean": 29}, "atoms_in_HSE06": {"orbital_that_takes_the_carrier": "By Löwdin's projections at x = 0.5 and one k-point, which can make like atoms differ, it has 23% on P4 (mostly p), 22% on P2 (mostly p) and 10% on Ag1 (mostly d), and 12% on the half of the atoms that is furthest from the defect.", "bonds_and_near_distances_that_change_most_Å_from_0_to_-1": ["Ga2–P4 2.357 → 2.307", "Ga1–P2 2.357 → 2.308", "P4–Ag1 2.460 → 2.427", "P2–Ag1 2.459 → 2.427", "P6–Ga4 2.365 → 2.344", "P5–Ga3 2.365 → 2.344"], "columns": "atom | place at x = 0, in Å from the defect's middle | move to x = 1, in Å | moments at x = 0 and 1, in μB | Bader charges likewise", "nearest_atoms": ["Ag1 | 0.00 0.00 0.00 | 0.06 -0.01 0.01 | 0.30 0.18 | 0.14 0.12", "P1 | -1.39 1.40 -1.39 | 0.00 -0.02 0.02 | 0.03 0.02 | -0.89 -0.89", "P2 | 1.46 -1.46 -1.33 | -0.06 -0.03 -0.03 | 0.28 0.08 | -0.76 -0.85", "P3 | -1.33 -1.46 1.46 | 0.00 0.01 -0.02 | 0.28 0.29 | -0.76 -0.74", "P4 | 1.46 1.34 1.46 | -0.06 0.03 0.03 | 0.28 0.07 | -0.76 -0.86", "Ga1 | 0.02 -2.75 -2.69 | 0.04 -0.04 -0.04 | 0.02 0.00 | 0.96 0.97", "Ga2 | 0.02 2.69 2.75 | 0.04 0.04 0.03 | 0.02 0.00 | 0.96 0.97", "P5 | 1.40 -4.12 -4.05 | 0.00 -0.04 -0.04 | 0.04 0.00 | -0.95 -0.97", "P6 | 1.40 4.05 4.12 | 0.00 0.04 0.04 | 0.04 0.00 | -0.95 -0.97", "Ga3 | 0.03 -5.48 -5.42 | 0.00 -0.02 -0.02 | 0.01 0.00 | 0.96 0.96", "Ga4 | 0.03 5.42 5.48 | 0.00 0.02 0.02 | 0.01 0.00 | 0.96 0.96"]}, "curves_in_HSE06": {"columns": "x | Q in u½Å | the cell's energy in eV above its own minimum, of Ag_Ga(0) | of Ag_Ga(-1). Brackets mark a point that the curve leaves out, as one charge's electrons are changing their state there or before it, and a dash one that wasn't obtained.", "points": ["-5.26 | -9.56 | 2.585 | –", "-3.79 | -6.90 | 1.387 | –", "-2.45 | -4.45 | 0.593 | –", "-1.18 | -2.14 | 0.140 | (0.293)", "0.00 | 0.00 | 0.000 | 0.107", "0.25 | 0.45 | 0.006 | 0.060", "0.50 | 0.91 | 0.025 | 0.027", "0.75 | 1.36 | 0.056 | 0.007", "1.00 | 1.82 | 0.099 | 0.000", "2.13 | 3.88 | (0.402) | 0.142", "3.33 | 6.06 | – | 0.601", "4.56 | 8.29 | – | 1.397", "5.86 | 10.66 | – | 2.592"]}, "host_crystal": {"primitive_cell_Å": ["2.7260 -2.7260 0.0000", "-2.7260 0.0000 -2.7260", "2.7260 2.7260 0.0000"], "supercell_matrix": [[-3, -6, -3], [-3, 0, 3], [-3, 0, -3]], "nearest_image_Å": 16.4, "means_over_directions_in_r²SCAN": {"optical_permittivity": 9.38, "static_permittivity": 11.4, "mean_longitudinal_optical_phonon_meV": 49}, "masses_of_one_band_and_valley_in_HSE06": {"electron": {"density_of_states": 0.38, "harmonic_mean": 0.3}, "hole": {"density_of_states": 0.66, "harmonic_mean": 0.23}}}, "notes_on_the_results": {"notes_with_values_in_HSE06_unless_they_name_another_method": ["In the search for starts Ag_Ga(0) had another spin within 0.1 eV, so its spin is undecided.", "In this host bonds that should be equal can come out slightly unequal. "]}, "run_times": ["HSE06 relaxation and search for lower electronic states in our DFT code, 3 runs (216 atoms): 41 to 64 s each on one H100.", "HSE06 in our DFT code: both charges' relaxations, the points of both curves, and the searches for lower electronic states (216 atoms): 466 s on one H100.", "HSE06 relaxation of the perfect supercell, and band edges in the primitive cell, in our DFT code (216 atoms): 15 s on one H200.", "HSE06 electron–phonon couplings with the band edges in our DFT code (216 atoms): 404 s on one H100.", "DD-r²SCAN in our DFT code: both charges' relaxations, the points of both curves, and the searches for lower electronic states (216 atoms): 629 s on one H100.", "DD-r²SCAN relaxation of the perfect supercell, and band edges in the primitive cell, in our DFT code (216 atoms): 14 s on one H200.", "HISS in our DFT code: both charges' relaxations, the points of both curves, and the searches for lower electronic states (216 atoms): 510 s on one H100.", "HISS relaxation of the perfect supercell, and band edges in the primitive cell, in our DFT code (216 atoms): 50 s on one H200.", "r²SCAN in our DFT code: both charges' relaxations, the points of both curves, and the searches for lower electronic states (216 atoms): 2,893 s on 32 vCPUs (AMD EPYC 9755).", "r²SCAN relaxation of the perfect supercell, and band edges in the primitive cell, in our DFT code (216 atoms): 59 s on 32 vCPUs (Intel Xeon)."]}